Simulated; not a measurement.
{"formula": "C14H18N4O4", "space_group": "P2_1/c", "property": "band gap", "method": {"name": "HSE06, without phonons or spin–orbit coupling, but for the values that name the coupling", "program": "dft", "known_error": "In our tests on crystals of molecules or rare-gas atoms, HSE06's gap was 2 to 4.6 eV narrower than our G₀W₀'s and 3.8 narrower than one measured band gap, though 0.3 above one edge of absorption."}, "notes": ["Coordinates of k are in the reciprocal axes of the conventional cell."], "structure": {"cell": {"a": 6.249, "b": 16.688, "c": 6.55, "beta": 101.67}, "sites": [["C", "4e", 0.0234, 0.1377, 0.2372], ["C", "4e", 0.0986, 0.2221, 0.7359], ["C", "4e", 0.125, 0.7083, 0.8198], ["C", "4e", 0.1743, 0.1997, 0.265], ["C", "4e", 0.2213, 0.6254, 0.8506], ["C", "4e", 0.2626, 0.725, 0.3459], ["C", "4e", 0.3907, 0.0205, 0.9648], ["H", "4e", 0.0769, 0.0758, 0.2626], ["H", "4e", 0.1646, 0.0377, 0.6915], ["H", "4e", 0.2125, 0.1724, 0.7553], ["H", "4e", 0.2661, 0.507, 0.5374], ["H", "4e", 0.3134, 0.5463, 0.1966], ["H", "4e", 0.3464, 0.1861, 0.3162], ["H", "4e", 0.4043, 0.084, 1.005], ["H", "4e", 0.4377, 0.7344, 0.3909], ["H", "4e", 0.4294, 0.0453, 0.6619], ["O", "4e", 0.0952, 0.5659, 0.8207], ["O", "4e", 0.4263, 0.6209, 0.9067], ["N", "4e", 0.1928, 0.6496, 0.3178], ["N", "4e", 0.3214, 0.0134, 0.7362]], "relaxed_in": "r²SCAN+rVV10", "starting_structure": "a measured one from the Crystallography Open Database"}, "values": {"band_gap_eV": 4.88, "gap_type": "direct", "valence_top_at": "zone-boundary point k = (0.5, 0, 0)", "conduction_bottom_at": "zone-boundary point k = (0.5, 0, 0)", "least_direct_gap_eV": 4.88, "band_gap_with_spin_orbit_eV": 4.88}, "ground_state": {"method": "r²SCAN+rVV10", "program": "dft", "energy_above_hull_meV_per_atom": 159, "band_gap_eV": 3.84, "magnetic_order": "none"}, "notes_on_the_results": {"notes": ["The conduction bands are as low at a point near k = (0.5, 0, −0.17), to within 0.01 eV.", "Spin–orbit coupling doesn't change the gap in r²SCAN on this structure, and so is taken not to change HSE06's.", "The remaining notes are on the crystal's structure and ground state.", "Its volume ends 5% smaller than in the measured structure from which it began. The calculation leaves out thermal and zero-point expansion."]}, "run_times": {"this_property": ["HSE06 single point with band energies (80 atoms, 10 k-points, bands at 9 k-points): 34 s on 32 vCPUs (AMD EPYC).", "r²SCAN single point, 2 runs (80 atoms): 13 s (16 k-points) and 27 s (64 k-points) on 16 vCPUs.", "r²SCAN single point with band energies, 3 runs (80 atoms, 16 k-points): from 14 s (bands at 17 k-points) to 38 s (bands at 49 k-points) on 16 vCPUs (Intel Xeon), summing to 69 s.", "r²SCAN+SOC single point with band energies (80 atoms, 16 k-points, with a search for the band edges over many further k-points): 52 s on 16 vCPUs (Intel Xeon).", "Together these used 61 vCPU-minutes.", "Of these, the runs added for a study of the band edges with spin–orbit coupling (methods run: r²SCAN, r²SCAN+SOC) used 43 vCPU-minutes.", "A calculation may also rest on runs that weren't added for it."]}}